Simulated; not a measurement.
{"material": "amorphous Si₆₃La₃₇ oxynitride with 60% N", "nominal_atomic_percent": {"La": 15.44, "N": 34.96, "O": 23.31, "Si": 26.29}, "how_its_cells_were_made": "The learned potential PET-MAD-S 1.6 cooled 6 melts of about 103 atoms (starting temperature 3800 to 4300 K) at 83 to 94 K/ps, with its pressure corrected to DFT's, to 45% of their starting temperature, and then to 300 K in a few ps. VASP, in r²SCAN+rVV10 without spin, then relaxed each glass's atoms and volume at 0 K. Springs kept the hot anions from pairing. So fast a quench leaves more disorder than a real glass has, and the composition may really crystallise or unmix.", "cell": "Number 1 of 6. One cell's values scatter about the glass's.", "atoms_in_the_cell": {"La": 16, "N": 36, "O": 24, "Si": 27}, "structure": {"method": "A learned potential's quench, last relaxed in r²SCAN+rVV10 by our DFT code.", "cubic_cell_side_angstrom": 11.197, "positions_angstrom": {"La": [[6.56, 6.74, 9.0], [1.01, 0.43, 0.64], [4.86, 3.66, 7.11], [3.72, 5.31, 3.34], [9.76, 2.81, 1.83], [8.43, 8.78, 4.41], [0.35, 2.77, 8.5], [9.93, 9.42, 7.98], [1.43, 9.71, 4.11], [4.55, 9.58, 10.82], [4.56, 0.69, 4.5], [7.51, 4.97, 4.33], [7.8, 0.99, 6.75], [10.19, 6.13, 9.92], [5.86, 1.92, 0.92], [1.81, 6.96, 0.57]], "N": [[9.2, 1.61, 4.21], [3.28, 4.6, 0.17], [10.83, 5.26, 7.58], [5.21, 10.61, 6.73], [0.69, 1.04, 3.29], [6.59, 7.13, 0.42], [8.07, 2.35, 10.99], [8.23, 4.76, 9.37], [3.32, 0.28, 8.73], [6.83, 0.43, 2.9], [0.82, 5.93, 5.12], [8.38, 9.26, 1.84], [6.49, 2.11, 5.09], [5.52, 7.79, 7.04], [10.26, 7.22, 0.91], [2.46, 10.9, 6.0], [2.82, 9.13, 8.11], [6.66, 10.71, 0.23], [4.66, 2.7, 9.65], [6.04, 8.99, 2.5], [1.65, 5.99, 2.49], [6.11, 4.37, 11.17], [8.21, 4.78, 6.68], [9.29, 2.45, 8.31], [1.53, 3.65, 4.04], [10.25, 4.96, 2.94], [0.61, 8.36, 6.43], [8.43, 0.08, 9.17], [8.14, 6.81, 2.75], [6.46, 9.28, 9.09], [8.42, 4.97, 0.91], [1.17, 2.88, 1.39], [0.6, 1.87, 6.01], [4.22, 7.61, 4.24], [0.62, 11.08, 8.25], [10.74, 10.82, 5.58]], "O": [[4.73, 5.27, 8.99], [3.39, 2.44, 5.66], [10.95, 9.84, 1.13], [2.09, 2.26, 10.21], [3.6, 10.07, 3.1], [8.93, 7.12, 8.11], [10.5, 1.49, 10.57], [10.81, 8.21, 3.92], [2.02, 9.91, 10.58], [3.69, 8.05, 1.49], [3.89, 0.67, 0.1], [0.68, 4.5, 10.47], [8.95, 9.08, 10.49], [1.92, 4.05, 6.82], [0.57, 7.93, 9.07], [3.38, 2.02, 2.83], [7.49, 2.97, 2.68], [6.81, 2.83, 7.88], [9.56, 6.89, 5.65], [5.08, 5.44, 5.51], [7.72, 9.66, 6.64], [6.86, 7.21, 4.9], [2.18, 6.44, 7.52], [5.86, 5.25, 2.48]], "Si": [[9.43, 6.07, 1.91], [11.12, 7.37, 5.27], [6.67, 5.56, 1.1], [7.59, 10.13, 10.07], [1.78, 2.36, 2.87], [1.86, 2.94, 5.57], [7.78, 4.0, 10.78], [9.02, 1.53, 9.8], [0.65, 5.14, 3.56], [4.58, 4.28, 10.3], [9.36, 5.95, 7.01], [10.75, 1.1, 4.64], [3.58, 1.49, 9.89], [0.89, 0.18, 6.57], [7.21, 7.89, 1.8], [8.17, 3.73, 8.02], [3.6, 10.5, 7.23], [4.39, 8.63, 2.91], [9.72, 8.86, 0.82], [6.19, 9.32, 7.34], [1.87, 3.66, 0.07], [7.01, 10.34, 1.87], [1.6, 7.96, 7.76], [1.09, 5.48, 6.76], [5.33, 7.13, 5.49], [7.52, 1.75, 3.79], [1.99, 10.36, 9.02]]}}, "density": {"method": "The volume that VASP's r²SCAN+rVV10 gave after the learned potential's quench.", "known_error": "It was 4% from the measured density (root mean square) in 45 oxide glasses and dense films.", "g_per_cm3": 4.58}, "thermal_conductivity": {"method": "Calculated by the harmonic theory of Allen and Feldman, in r²SCAN+rVV10 without spin, by our plane-wave PAW DFT code. That relaxed the cell's atoms again at its volume, to 0.003 eV/Å, and found its force constants by perturbation theory, at 500 eV and Γ. They were interpolated to 4×4×4 wavevectors, with the long-ranged forces of the Born charges. A mode's diffusivity sums its couplings to the others by the heat flux, and we gave that sum's delta function a Gaussian's standard deviation of 1.3 meV, which is four spacings of the lower half of the modes. The modes have Bose–Einstein statistics, and the structure is frozen at every temperature. Anharmonicity, the long free paths of sound waves, any electrons' heat and a film's interfaces are left out.", "known_error": "It usually reads low, and it failed its check on films. For about 55 bulk oxide glasses at room temperature, it gave a median 0.8 of the measured value, and 0.65 to 1.1 for eight in ten. About a quarter of those were measured as diffusivities, which we multiplied by our own heat capacities. For 19 oxide and nitride films the median was 0.8 too, but that range was 0.5 to 1.6, and it predicted the changes between one laboratory's films no better than assuming none. In–Zn and In–Ga–Zn oxides read 0.45 to 0.75, and no oxide of Hf or Zr could be checked. Other temperatures are nearly unchecked, and the cold values can be much lower still, as Si₃N₄'s was at 100 K.", "at_300_k_w_per_m_k": 0.662, "along_x_y_and_z_at_300_k_w_per_m_k": [0.605, 0.712, 0.667], "by_temperature_w_per_m_k": {"100 K": 0.309, "150 K": 0.438, "200 K": 0.534, "250 K": 0.607, "300 K": 0.662, "400 K": 0.736, "500 K": 0.781, "600 K": 0.81}}, "dielectric_response": {"method": "Perturbation theory in r²SCAN+rVV10 by our DFT code, on a shifted 2×2×2 mesh, with the ions' part from the harmonic modes at Γ. One soft mode can dominate that part in a cell.", "known_error": "These weren't themselves checked against measurements. In 356 oxide cells both constants were a median 2% above those of a method in VASP, whose static constant erred by about 25% against measured oxides. That one was 1.6 to 1.8 times too high for five of nine films with much La or Zr, and only 0.4 to 0.6 of the four highest measured constants, those of Nb₂O₅, SrTa₂O₆, LaLuO₃ and a bismuth borate.", "electronic_dielectric_constant": 4.24, "static_dielectric_constant": 14.8, "mean_born_charges_e": {"La": 4.04, "N": -2.61, "O": -2.3, "Si": 3.13}}, "run_times": ["r²SCAN+rVV10 relaxation, perturbation theory with a field and Allen–Feldman sums in our DFT code (103 atoms): 613 s on 16 vCPUs (AMD EPYC)."]}